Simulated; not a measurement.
{"formula": "Rb3PrPm2O6", "space_group": "C2/m", "property": "refractive index and optical absorption", "method": {"name": "r²SCAN by independent particles, moved to HSE06's gap, without excitons, local fields, phonons or spin–orbit coupling", "program": "our DFT code", "known_error": "We have no test with 4f electrons held in the core, and in our tests on 54 other crystals with direct gaps over 1.2 eV, it missed the refractive index measured below the gap by 3% on average."}, "notes": ["The 4f electrons of Pr and Pm are held in the core, so every transition from or to them is missing, and the real crystal can absorb light below these onsets.", "Coordinates of k are in the reciprocal axes of the conventional cell.", "The remaining notes are on the crystal's structure and ground state.", "Pr and Pm are calculated as trivalent, with their 4f electrons held in the core, so those moments and levels are left out. Their PAW files are pslibrary's, regenerated with an added f projector that was set by agreement with VASP.", "Pr's filled 4f level can really lie above the anions' bands, and narrow the gap greatly.", "The gap in r²SCAN is usually too narrow, unless a real 4f level lies inside it."], "structure": {"cell": {"a": 6.299, "b": 10.91, "c": 6.885, "beta": 107.75}, "sites": [["Rb", "2a", 0, 0, 0], ["Rb", "4g", 0, 0.3328, 0], ["Pr", "2d", 0, 0.5, 0.5], ["Pm", "4h", 0, 0.1666, 0.5], ["O", "4i", 0.2226, 0, 0.682], ["O", "8j", 0.2297, 0.331, 0.682]], "relaxed_in": "r²SCAN", "starting_structure": "a calculated one from the Alexandria database"}, "values": {"refractive_index_at_long_wavelengths": 1.86, "electronic_permittivity": 3.44, "refractive_index_at_589_nm": 1.89, "refractive_index_at_589_nm_by_polarisation": {"perpendicular to the ab plane": 1.83, "along a": 1.92, "along b": 1.92}, "birefringence_at_long_wavelengths": 0.081, "birefringence_at_589_nm": 0.087, "abbe_number": 36, "onset_of_direct_absorption_at_1_per_μm_eV": 4.92, "onset_above_band_gap_eV": 0.08, "onset_of_direct_absorption_at_10_per_μm_eV": 5.31, "direct_absorption_at_589_nm_per_μm": 0, "efficiency_of_an_ideal_solar_cell_0.5_μm_thick_by_direct_absorption_percent": 0.0}, "ground_state": {"method": "r²SCAN", "program": "our DFT code", "energy_above_hull_meV_per_atom": 1, "magnetic_order_without_4f_moments": "none"}, "notes_on_the_results": {"notes": ["Every transition is moved up by 1.00 eV, which makes the least direct gap 4.91 eV, as in HSE06. The band gap in HSE06 is 4.85 eV, and without phonons nothing is absorbed between the two.", "The transition across r²SCAN's least direct gap, at the zone-boundary point k = (0.5, 0.5, −0.5), is allowed: its Kane energy 2|p|²/m is 1.53 eV, as a mean over polarisations. That is summed over the 4 transitions within about 0.03 eV of the lowest.", "The polarisations' onsets lie close together: their spread, from where one reaches 1 per μm to where all do, is 0.02 eV.", "Up to 12 eV, the mean ε₂, smoothed by 0.1 eV, has peaks of 3.2 at 7.4 eV and 4.9 at 9.6 eV.", "The onsets share the error of HSE06's gap. In our tests on crystals other than halides to which it gave 4 to 6 eV, HSE06 missed 14 measured band gaps by 0.4 eV on average, nearly always too narrow, and 28 edges of absorption by as much, either way."]}, "run_times": {"this_property": ["Our DFT code, HSE06 single point with band energies (12 atoms, 3×3×3 k-mesh, bands at 8 k-points): 1.7 min on 16 vCPUs (Intel Xeon).", "Our DFT code, r²SCAN single point with independent-particle optics, 2 runs (12 atoms, 100 k-points): 24 s (1 k-point for the optics, 40 empty bands) and 17 min (60 empty bands, k·p interpolation between the k-points) on 4 vCPUs (Intel Xeon).", "Together these used 98 vCPU-minutes."]}}